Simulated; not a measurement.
{"molecule": "PHMe", "what": "The cross section and rate for the ionisation of hydrido(methyl)phosphorus by electrons, with its polarisability, in the gas", "formula": "CH4P", "ligands": {"Me": "methyl"}, "about": "Each species is calculated as one molecule in vacuum, in its lowest form found. Molecules are chosen to fill series, and some have never been made.", "series": ["The ions of MHMe, in the gas", "The ions of PHX, in the gas", "The ions of PHₙMe, in the gas", "The ions of PH₂₋ₙMeₙ, in the gas", "The ions of PHMeₙ, in the gas"], "method": {"structure": "The lowest form found of the neutral, a doublet, from starts that the learned potential OrbMol-v2 proposed. It was relaxed in ωB97X-D3(BJ), in PySCF.", "cross_section": "The binary-encounter-Bethe (BEB) model of Kim and Rudd (Phys. Rev. A 50, 3954), a formula with no fitted constant, on the binding and kinetic energies of Hartree–Fock orbitals from PySCF 2.15.1. Those are in def2-TZVP. The level with the largest share (96%) of the orbital that ωB97X-D3(BJ)'s ion lacks is moved to ωB97M-V's vertical ionisation energy, as is any that lies above that, and the others keep Hartree–Fock's energies, which are often too deep. The rates depend strongly on those levels, so they're rougher than the peak. It's the total over all the ions that a collision gives, but leaves out excitation followed by autoionisation. Orbitals of like energies are listed together. Atoms beyond Ne have that basis uncontracted, and SBKJC core potentials, after Huo and Kim (Chem. Phys. Lett. 319, 576). Ionisation from those cores is left out.", "on_G₀W₀'s_levels": "The same sum, on ωB97X-D3(BJ)'s orbitals in that basis, with their binding energies from PySCF's G₀W₀ (density-fitted, by analytic continuation), and with no level moved. Each estimates a band of the photoelectron spectrum, without spin–orbit coupling, though beyond about 20 eV a real band often breaks up into satellites. Levels that DFT puts deeper than 40 eV only keep DFT's energies, and are marked so. A level's make-up is Löwdin's, in the free atoms' orbitals. Each spin has levels of its own, which only roughly stand for the ion's multiplets.", "dipole_and_polarisability": "ωB97M-V without its VV10 term, in PySCF, with all electrons in x2c-TZVPPall and diffuse functions. The polarisability is the electronic part alone, from the dipole in small static fields."}, "checks_against_measurements": ["On 13 measured peak cross sections of main-group molecules (etchants, CO2 and halides of Si, Ga, Ge and Sn), BEB on Hartree–Fock's levels is off by a mean of 1.54 Å² (20.6%), and it misses the limits that were set beforehand (20% in values, 50% in their differences, and 85% of those with the right sign). Its mean signed error is -9.8%, and its largest is 3.71 Å². Its differences between related molecules are 38% off, and 10 of the 11 that are clearly not zero have the right sign. On those 13, BEB on G₀W₀'s levels is off by 22.7%, and misses the limits too. On 7 more (alcohols, oxides of nitrogen and C2H2), which are too few to judge, the two are off by 12.5% and 20.6%, or 16.1% and 19.5% with a rough value for SiMe4.", "The rates, and the cross sections away from the peak, aren't checked.", "On 240 measured photoelectron bands up to 20 eV, of 50 small closed-shell molecules with no metal (matched in order), G₀W₀ is off by a mean of 0.24 eV (1.6%) and at most 1.0 eV, which passes the limit of 3% that was set beforehand. On 58 measured first bands of closed shells, many with heavy atoms, G₀W₀ is off by a mean of 0.15 eV (1.3%) and at most 0.5 eV, which passes the limit of 3% that was set beforehand. Radicals' aren't checked.", "On 16 measured polarisabilities (of hydrides, halides, three metallocenes and OsO4), ωB97M-V is off by a mean of 0.31 Å³ (3.6%), which passes the limit of 6% that was set beforehand, as do its trends. It had no case like this one, so this counts as unchecked."], "vertical_ionisation_energy_eV": {"ωB97M-V": 8.71, "PBE0-D3(BJ)": 8.96, "r²SCAN-D4": 9.06, "B2GP-PLYP-D3(BJ)": 8.84, "CCSD(T)": 8.84}, "Hartree–Fock_orbitals_[binding_eV,kinetic_eV,electrons]": [[9.5, 16.7, 1, "moved to the ionisation energy"], [10.3, 17.5, 1], [10.9, 18.9, 1], [13.3, 23.4, 2], [15.4, 25.5, 1], [15.8, 24.1, 3], [19.8, 15.7, 1], [21.4, 17.1, 1], [26.7, 28.8, 2], [305.6, 435.9, 2]], "BEB_cross_section_Å²": {"10 eV": 0.173, "12 eV": 0.652, "15 eV": 1.54, "20 eV": 3.21, "30 eV": 5.47, "50 eV": 7.03, "70 eV": 7.16, "100 eV": 6.72, "200 eV": 5.06, "500 eV": 2.85, "1000 eV": 1.7}, "its_peak": {"eV": 64, "Å²": 7.18}, "BEB_rate_coefficient_for_Maxwellian_electrons_m³_per_s": {"kT = 2 eV": {"value": 3.2e-16, "with_the_methods'_highest_and_lowest_ionisation_energies": [2.8e-16, 3.2e-16]}, "kT = 3 eV": {"value": 2.2e-15, "with_the_methods'_highest_and_lowest_ionisation_energies": [2e-15, 2.2e-15]}, "kT = 5 eV": {"value": 1.2e-14, "with_the_methods'_highest_and_lowest_ionisation_energies": [1.2e-14, 1.2e-14]}, "kT = 10 eV": {"value": 5.7e-14, "with_the_methods'_highest_and_lowest_ionisation_energies": [5.5e-14, 5.7e-14]}}, "on_G₀W₀'s_levels": {"G₀W₀_levels_[binding_eV,kinetic_eV,electrons,make-up]": [[9.0, 16.8, 1, "93% P 3p"], [10.3, 18.3, 1, "59% P 3p, 20% P 3s"], [10.8, 19.2, 1, "57% P 3p"], [12.8, 23.9, 2, "35% C 2p, 31% H 1s"], [14.6, 25.6, 1, "60% C 2p, 35% H 1s"], [15.0, 24.3, 3, "55% C 2p, 33% H 1s"], [18.5, 16.7, 1, "44% P 3s, 28% H 1s"], [19.3, 17.8, 1, "45% P 3s, 27% H 1s"], [23.5, 28.7, 2, "45% C 2s, 32% H 1s"], [279.7, 435.5, 2, "99% C 1s", "DFT's"]], "BEB_cross_section_Å²": {"10 eV": 0.124, "12 eV": 0.603, "15 eV": 1.55, "20 eV": 3.39, "30 eV": 5.83, "50 eV": 7.44, "70 eV": 7.55, "100 eV": 7.08, "200 eV": 5.32, "500 eV": 2.99, "1000 eV": 1.78}, "its_peak": {"eV": 62, "Å²": 7.59}, "BEB_rate_coefficient_for_Maxwellian_electrons_m³_per_s": {"kT = 2 eV": 3e-16, "kT = 3 eV": 2.2e-15, "kT = 5 eV": 1.3e-14, "kT = 10 eV": 6e-14}, "agreement": "Its first level, at 8.98 eV, is 3% above ωB97M-V's vertical ionisation energy. Its peak is 6% above that on Hartree–Fock's levels, and its rate at kT = 3 eV is 1% below theirs."}, "in_ωB97M-V": {"dipole_moment_D": 1.25, "mean_polarisability_Å³": 6.28}, "atoms_in_ωB97X-D3(BJ)_Å": "P 0.000 0.000 0.000; H -1.125 0.493 0.716; C 1.031 -0.343 1.488; H 1.995 -0.751 1.180; H 0.540 -1.066 2.146; H 1.206 0.571 2.062", "run_times": ["ωB97X-D3(BJ) relaxations of a neutral species, with its vibrations, and its single points in four functionals and with spin–orbit coupling, and its ions at that structure, its Hartree–Fock orbitals and its dipole in small fields, in PySCF (6 atoms): 98 s on 4 vCPUs (AMD EPYC).", "ωB97X-D3(BJ) single points of a neutral and its cation, with the neutral's Hartree–Fock orbitals and G0W0 levels, in PySCF (6 atoms): 21 s on 4 vCPUs (AMD EPYC)."]}